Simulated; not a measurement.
{"formula": "TiAl3", "space_group": "I4/mmm", "property": "surface energy and work function", "of": {"face": "(0 0 1)", "terminations": ["TiAl, with 2 Al at 2.14 Å beneath it as cut", "2 Al, with TiAl at 2.14 Å beneath it as cut"]}, "method": {"name": "r²SCAN on a slab", "program": "dft", "known_error": "In our r²SCAN tests, work functions were 0.2 eV too low on average and up to 0.7 (37 faces of 16 crystals), and five elements' mean surface energies within 21% of measurement; compounds' are untested."}, "notes": ["The surface stress is rough: in our test on one face of a metal, it went from 0.8 to 1.9 N/m with the mesh and the thickness.", "The cut breaks 27.4 Al–Al (2.87 Å) and 27.4 Ti–Al (2.87 Å) bonds per nm², for the two new faces together.", "The slab's two sides differ, so its energy and stress are their means, and any pair of numbers is in the order of the terminations.", "The slab is bare and stoichiometric. A learned potential (PET-OMat) chose its cut and starting positions, from which r²SCAN relaxed it, with its middle held. A reconstruction may have been missed, and no other thickness was tried."], "caution": "The crystal's structure or ground state is in some doubt; see the notes after the results.", "structure": {"cell": {"a": 3.824, "c": 8.562}, "sites": [["Ti", "2a", 0, 0, 0], ["Al", "2b", 0, 0, 0.5], ["Al", "4d", 0, 0.5, 0.25]], "relaxed_in": "r²SCAN", "starting_structure": "a calculated one from the Materials Project", "slab": {"atoms": 16, "thickness_A": 17.1, "surface_cell": {"a": 3.82, "b": 3.82, "gamma": 90.0}}}, "values": {"mean_surface_energy_J_per_m2": 1.95, "work_function_eV": [4.27, 4.23], "mean_tensile_surface_stress_averaged_over_directions_N_per_m": 0.5, "outer_atoms_move_out_from_slab_middle_A": [{"Ti": -0.02, "Al": 0.02}, {"Al": -0.13}]}, "ground_state": {"method": "r²SCAN", "program": "dft", "energy_above_hull_meV_per_atom": 9, "magnetic_order": "none"}, "notes_on_the_results": {"notes": ["The remaining notes are on the crystal's structure and ground state.", "The crystal lies 9 meV per atom above another structure of this formula, in space group I4/mmm too but with its atoms arranged differently."]}, "run_times": {"this_property": ["The learned potential PET-OMat, first guess at the structure, which DFT may not use (4 atoms): 8 s on 4 vCPUs (Intel Xeon).", "The learned potential PET-OMat, screening and relaxations of candidate slabs, 3 runs (at most 112 atoms): from 22 s (1 face) to 96 s (13 faces) on 16 vCPUs (AMD EPYC), summing to 2.4 min.", "r²SCAN relaxation in a fixed cell, 2 runs (cell with vacuum, 4 steps): 19 s (16 atoms, 100 k-points) and 39 s (28 atoms, 56 k-points) on 4 vCPUs (AMD EPYC 9R45).", "r²SCAN relaxation in a fixed cell (16 atoms, 100 k-points, cell with vacuum, 5 steps): 20 s on 16 vCPUs (AMD EPYC).", "r²SCAN relaxation in a fixed cell (32 atoms, 40 k-points, cell with vacuum, 4 steps): 3 s on one H100 GPU.", "r²SCAN single point, 2 runs (cell with vacuum): 3 s (28 atoms, 110 k-points) and 4 s (32 atoms, 88 k-points) on one H100 GPU.", "r²SCAN single point, 5 runs: from 19 s (4 atoms, 3,190 k-points) to 36 s (8 atoms, 1,672 k-points) on 4 vCPUs, summing to 2.0 min.", "r²SCAN single point (16 atoms, 225 k-points, cell with vacuum): 19 s on 16 vCPUs (AMD EPYC).", "Together these used 61 vCPU-minutes and 10 s of an H100.", "These runs were for 4 cuts of its faces together."]}}